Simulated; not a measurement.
{"formula": "Rb2PtSb2", "space_group": "Cmcm", "property": "refractive index and optical absorption", "method": {"name": "r²SCAN+rVV10 by independent particles, moved to HSE06's gap, without excitons, local fields, phonons or spin–orbit coupling", "program": "dft", "known_error": "In our tests on 54 crystals with direct gaps over 1.2 eV, it missed the refractive index measured below the gap by 3% on average, while Abbe numbers were about a quarter too high, and absorption near the edge was often only half the measured."}, "notes": ["If p, d or f levels of Pt and Sb form a band edge, spin–orbit coupling mixes them, which can brighten a weak or forbidden transition, though not one that parity forbids, and can shrink the spread between polarisations.", "The onsets share the error of HSE06's gap. In our tests on nine compounds of Pd, Pt or Ir without moments, none an oxide, fluoride or chloride, HSE06 missed the measured gap by 0.3 eV on average, either way.", "Coordinates of k are in the reciprocal axes of the conventional cell.", "The remaining notes are on the crystal's structure and ground state.", "Without spin–orbit coupling, a narrow gap in r²SCAN+rVV10 of a compound of Sb, Te, Hg or Tl can be too wide as well as too narrow."], "caution": "Some of these results are doubtful; see the notes after them.", "values": {"refractive_index_at_long_wavelengths": 3.17, "electronic_permittivity": 10.0, "refractive_index_at_589_nm": 3.53, "refractive_index_at_589_nm_by_polarisation": {"along a": 2.79, "along b": 3.68, "along c": 4.05}, "birefringence_at_long_wavelengths": 0.595, "birefringence_at_589_nm": 1.26, "abbe_number": null, "onset_of_direct_absorption_at_1_per_μm_eV": 1.27, "onset_above_band_gap_eV": 0.08, "onset_of_direct_absorption_at_10_per_μm_eV": 1.34, "direct_absorption_at_589_nm_per_μm": 36, "efficiency_of_an_ideal_solar_cell_0.5_μm_thick_by_direct_absorption_percent": 30.5}, "structure": {"cell": {"a": 7.169, "b": 14.69, "c": 6.63}, "sites": [["Rb", "4c", 0, 0.1962, 0.25], ["Rb", "4c", 0, 0.5994, 0.25], ["Pt", "4a", 0, 0, 0], ["Sb", "8g", 0.196, 0.8951, 0.25]], "relaxed_in": "r²SCAN+rVV10", "starting_structure": "a calculated one from the Alexandria database"}, "ground_state": {"method": "r²SCAN+rVV10", "program": "dft", "energy_above_hull_meV_per_atom": 0, "magnetic_order": "none"}, "notes_on_the_results": {"notes": ["Every transition is moved up by 0.44 eV, which makes the least direct gap 1.23 eV, as in HSE06. The band gap in HSE06 is 1.20 eV, and without phonons nothing is absorbed between the two.", "The transition across r²SCAN+rVV10's least direct gap, at the zone-boundary point k = (0.5, 0.5, 0), is forbidden or nearly so: its Kane energy 2|p|²/m is under 0.01 eV. The first transition at that point whose mean Kane energy is 1 eV or more lies 0.08 eV higher.", "Some polarisation reaches 1 per μm at 1.26 eV, and at 1.42 eV all of them do, a spread of 0.16 eV. By axis, it is first reached at 1.26 eV along a, 1.42 eV along b and 1.40 eV along c.", "Up to 8 eV, the mean ε₂, smoothed by 0.1 eV, has peaks of 11 at 2.1 eV, 11 at 2.9 eV and 6.6 at 4.5 eV.", "Light of 589 nm lies above the direct gap, so the index there is the real part of a complex one, which we haven't tested and which can change fast with the wavelength. The mean index doesn't rise from 656 nm to 486, where it is 3.59 and 3.08, so it has no Abbe number.", "Sunlight (AM1.5G) offers 40.2 mA/cm² above the band gap of 1.20 eV, of which a film 500 nm thick on a mirror, with no reflection at its front, absorbs 36.9. With only the radiative loss of a perfect absorber with that gap, a film's efficiency would be 30.5%.", "Spin–orbit coupling, which is left out, narrows the least direct gap by 0.08 eV, and may move the onsets by as much."]}, "run_times": {"this_property": ["HSE06 single point with band energies (10 atoms, 48 k-points, bands at 7 k-points): 20 s on 16 vCPUs (AMD EPYC).", "r²SCAN+rVV10 single point with independent-particle optics (10 atoms, 90 k-points, 136 bands, k·p interpolation between the k-points): 55 s on 4 vCPUs (AMD EPYC).", "r²SCAN+rVV10 single point with independent-particle optics (10 atoms, 90 k-points, 1 k-point for the optics, 28 empty bands): 59 s on 4 vCPUs (Intel Xeon).", "Together these used 13 vCPU-minutes."]}}